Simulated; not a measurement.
{"formula": "Mg8NiCu2", "space_group": "C2/m", "property": "Bader charges", "method": {"name": "r²SCAN, with Bader's analysis of the density", "program": "our DFT code", "known_error": "In our tests on over 100 crystals, our DFT code's and VASP's mean charges of an element differed by 0.01 e in the median, and by about 0.3 e at most, in perchlorates, where our DFT code's match a calculation with all the electrons."}, "notes": ["A Bader charge is not an oxidation state: in a salt it's usually smaller, and in an alloy it also counts how the atoms share the space.", "Our own script averages the atoms' charges, and gives any maximum of the density on a bond between two like atoms of a non-metal or metalloid to those atoms.", "Electrons between the atoms, as in an electride, count as an atom's unless the density has a maximum there."], "values": {"mean_charges_e": {"Mg": 1.38, "Ni": -4.23, "Cu": -3.4}, "mean_basin_volumes_Å3": {"Mg": 8.0, "Ni": 49.1, "Cu": 43.4}}, "structure": {"cell": {"a": 14.966, "b": 4.517, "c": 6.374, "beta": 112.06}, "sites": [["Mg", "4i", 0.1005, 0, 0.4378], ["Mg", "4i", 0.1637, 0, 0.9386], ["Mg", "4i", 0.3111, 0, 0.73], ["Mg", "4i", 0.4767, 0, 0.2168], ["Ni", "2a", 0, 0, 0], ["Cu", "4i", 0.3186, 0, 0.3195]], "relaxed_in": "r²SCAN", "starting_structure": "a calculated one from the Alexandria database"}, "ground_state": {"method": "r²SCAN", "program": "our DFT code", "energy_above_hull_meV_per_atom": 68, "magnetic_order": "none"}, "run_times": {"this_property": ["Our DFT code, r²SCAN single point with Bader charges (11 atoms, 480 k-points): 20 s on 16 vCPUs (AMD EPYC)."]}}